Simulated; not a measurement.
{"material": "amorphous SiO₂/largely crystalline HfO₂ with an oxide layer of Ga", "family": "dipole layers between amorphous silica and largely crystalline hafnia", "design": {"dopant": "Ga", "codopant": null, "share": 50}, "added_cations_1e14_per_cm2": {"Ga": 7.26}, "method": "Learned potentials made this structure. NEP89 quenched the two films, and PET-MAD relaxed them, and then, with every mass set to 25 u, melted the middle of the stack at 5000 K, held it at 3200 K for 4.5 ps, cooled it to 1400 K in 9 ps and then to 100 K, and relaxed it. r²SCAN at 500 eV (PAW, Γ point, dipole correction) then relaxed it for up to 12 steps, towards 0.12 eV/Å. Atoms tagged 0 stayed where the potentials put them, and those tagged 2 moved as one body. The undoped stacks' and crystalline oxides' values were calculated beforehand in the DFT code, with the same PAW files. A threshold shift is the vacuum step of a blank, which is the same stack with a layer of HfO₂, less this stack's.", "check_against_measurements": "This method missed its check: for six elements, differences between mean shifts were 0.32 V off, where 0.25 was allowed and predicting no change gives 0.44. That supports a large change's direction, and not its size. The other quantities are unchecked. No measured shift was compared for Ga.", "limits": "There is no silicon channel, gate metal or fixed charge, and the layer was put at the interface by hand. The potentials have no explicit long-range electrostatics. PET-MAD's energies favour large dipoles more than r²SCAN's do, so it probably exaggerates differences between layers. The slab's free faces can set its gap. The melt's height is fixed by an assumed volume for each oxide, which the added thickness mostly repeats.", "note": "This is one small glass. Its step scatters from glass to glass by 0.6 to 1.2 V, depending on the layer, so only the mean of many is a prediction. A state's shares are as the DFT code divides it among the atoms, and another division would give other shares.", "zero_of_the_shifts": "The blank only adds HfO₂ to HfO₂, which should shift nothing, yet its vacuum step lies 0.26 ± 0.05 V from that of the stack with no layer, for an unknown cause. So the zero of these shifts is unsure by about that much, and those from the blank were mostly more negative than the measured ones.", "threshold_shift_of_all_cells_V": {"mean": 0.137, "standard_error": 0.067, "cells": 128, "mean_from_the_stack_with_no_layer": 0.402}, "r2SCAN": {"vacuum_step_hafnia_less_silica_eV": -1.864, "slab_gap_eV": 4.077, "highest_filled_state_shares": {"O": 0.95, "Si": 0.0, "Hf": 0.03, "Ga": 0.02}, "lowest_empty_state_shares": {"O": 0.4, "Si": 0.0, "Hf": 0.56, "Ga": 0.03}, "threshold_shift_V": 0.042, "largest_force_left_eV_per_angstrom": 0.064, "dopants": {"Ga": {"effective_coordination_number": 4.27, "oxygen_bond_angstrom": 1.882, "share_of_its_oxygens_on_Si": 0.38, "share_of_its_oxygens_on_Hf": 0.69}}, "Si_O_Si_bridges": 41, "oxygens_on_one_Si": 14, "O_O_bonds": 0}, "structure_from_the_learned_potentials": {"cell_angstrom": [10.5, 10.5, 28.0], "elements": "O O Si O O O O O O Si Si Si Si O O Si O Si O O O Si Si O O Si O O Si O O O O Si O Si Si O O Si O O O O O O O O Si O O O Si O O O O Si Si Si Si O Si Si O O O O O Si O O Hf O O Hf O Hf Hf O O O Hf Hf O O Hf O Hf O Hf O O O Hf O Hf O O O O O Hf O O O O O O O O O O O O O O O O Hf O O Hf Hf O O O Hf O O Hf Hf O O O Hf O O Hf Hf O Hf Hf Hf Ga O O O Ga Ga O Ga Ga O Ga Ga O O O O O O O Ga", "tags": "11001001010010001110111011101010100111100110100101100101011000010011101021212121212121112222221211111221222211121111211111121122221122221221212211111111111111111111", "positions_angstrom": [[8.543, 2.524, 12.041], [4.475, 8.658, 9.657], [0.344, 5.976, 5.979], [9.718, 9.804, 5.167], [4.121, 0.582, 10.614], [4.152, 6.838, 7.666], [7.251, 0.693, 5.052], [8.563, 4.76, 10.861], [0.529, 8.757, 7.286], [5.22, 9.872, 10.453], [0.458, 9.596, 8.658], [3.5, 6.407, 6.239], [3.424, 2.525, 14.061], [6.832, 5.11, 6.529], [0.654, 3.058, 7.71], [5.507, 4.121, 6.397], [6.562, 10.323, 9.563], [9.091, 8.438, 10.916], [7.903, 5.986, 8.702], [6.113, 8.684, 7.671], [1.986, 2.165, 10.009], [5.668, 3.723, 9.504], [7.537, 5.86, 10.24], [4.323, 5.068, 5.782], [10.49, 7.7, 11.3], [1.283, 8.73, 11.264], [3.114, 2.212, 12.497], [5.189, 3.599, 7.905], [0.666, 2.108, 9.036], [5.562, 2.706, 5.525], [6.02, 5.214, 10.176], [8.28, 10.356, 7.255], [4.693, 10.193, 16.883], [6.818, 10.139, 7.938], [4.544, 0.043, 5.135], [7.961, 2.049, 13.459], [3.391, 2.005, 10.871], [3.256, 8.54, 14.586], [9.519, 9.254, 9.535], [5.759, 1.071, 5.689], [3.595, 9.379, 7.286], [2.266, 6.051, 14.07], [7.095, 2.907, 9.741], [9.48, 6.137, 6.908], [7.61, 3.372, 14.4], [8.721, 3.647, 7.259], [3.735, 7.748, 5.277], [1.61, 9.079, 9.702], [0.486, 8.895, 5.652], [9.807, 2.521, 9.839], [7.858, 7.345, 10.835], [1.92, 6.02, 6.456], [4.563, 8.34, 8.09], [3.866, 1.033, 14.873], [1.916, 9.595, 5.207], [4.431, 3.148, 10.371], [0.292, 7.362, 5.082], [2.213, 7.598, 13.643], [5.05, 1.06, 16.126], [8.717, 0.44, 5.783], [3.476, 9.358, 5.657], [0.119, 4.393, 5.5], [10.071, 3.192, 6.494], [8.499, 3.148, 10.572], [9.642, 1.796, 5.782], [0.574, 0.648, 8.282], [6.036, 5.734, 14.907], [0.852, 10.102, 12.009], [2.182, 3.108, 14.96], [8.234, 5.179, 7.396], [8.69, 9.383, 12.258], [5.866, 0.78, 7.285], [6.602, 5.882, 21.422], [6.925, 3.084, 18.874], [4.853, 6.995, 21.131], [7.979, 10.059, 16.143], [6.601, 4.509, 22.894], [4.896, 9.883, 18.883], [1.354, 3.218, 22.522], [8.033, 7.811, 16.895], [3.104, 4.509, 22.893], [9.014, 1.402, 16.79], [8.353, 8.468, 22.518], [1.341, 10.082, 18.583], [1.356, 9.724, 20.935], [7.863, 4.583, 16.731], [8.377, 1.438, 18.747], [1.225, 1.567, 17.423], [3.102, 5.882, 21.419], [3.102, 9.759, 22.894], [10.103, 0.635, 21.418], [10.103, 4.512, 22.894], [3.103, 2.068, 22.948], [6.603, 7.318, 22.946], [1.281, 6.528, 18.38], [1.354, 4.473, 20.938], [8.311, 4.597, 18.699], [0.357, 8.336, 18.6], [6.477, 0.646, 19.323], [0.234, 6.411, 16.408], [9.823, 6.018, 19.207], [8.351, 4.473, 20.939], [8.353, 3.218, 22.521], [10.24, 0.636, 19.358], [10.103, 2.07, 22.946], [3.102, 7.318, 22.944], [4.853, 1.747, 21.131], [10.103, 7.321, 22.946], [6.887, 8.955, 14.696], [3.06, 5.996, 19.354], [6.877, 6.01, 19.268], [8.351, 9.723, 20.934], [1.089, 0.62, 14.513], [8.303, 9.916, 18.128], [5.114, 4.827, 17.593], [2.092, 9.484, 16.73], [8.352, 6.998, 21.13], [2.692, 6.484, 16.794], [6.26, 8.35, 19.09], [5.947, 4.066, 15.794], [5.264, 7.484, 16.718], [1.321, 4.472, 17.717], [0.152, 1.974, 15.694], [6.602, 0.632, 21.421], [6.773, 1.026, 13.17], [3.612, 8.319, 18.523], [10.102, 9.761, 22.887], [1.354, 8.468, 22.518], [4.852, 9.72, 20.937], [1.354, 1.75, 21.131], [8.216, 8.056, 18.883], [1.389, 2.953, 18.96], [4.854, 4.471, 20.936], [6.604, 2.068, 22.947], [6.604, 9.759, 22.893], [4.853, 8.466, 22.52], [9.66, 3.111, 18.911], [8.353, 1.749, 21.13], [3.102, 0.633, 21.422], [1.649, 5.056, 15.682], [1.352, 6.998, 21.129], [4.919, 6.631, 18.554], [10.102, 5.884, 21.422], [4.854, 3.217, 22.52], [2.495, 10.196, 15.097], [0.731, 8.167, 14.014], [5.642, 9.268, 11.864], [4.72, 3.391, 14.358], [10.253, 10.07, 13.481], [8.713, 4.776, 15.077], [10.344, 3.945, 15.238], [6.781, 7.259, 15.501], [3.523, 8.146, 16.535], [8.588, 6.522, 14.57], [6.938, 9.716, 12.982], [9.932, 7.581, 15.265], [9.233, 1.242, 14.159], [6.605, 1.012, 15.786], [3.287, 2.998, 19.215], [3.08, 0.323, 19.319], [2.477, 7.959, 12.081], [9.578, 9.41, 15.206], [4.863, 2.421, 16.96], [5.005, 3.3, 18.726]]}, "structure_after_r2SCAN": {"cell_angstrom": [10.5, 10.5, 28.0], "elements": "O O Si O O O O O O Si Si Si Si O O Si O Si O O O Si Si O O Si O O Si O O O O Si O Si Si O O Si O O O O O O O O Si O O O Si O O O O Si Si Si Si O Si Si O O O O O Si O O Hf O O Hf O Hf Hf O O O Hf Hf O O Hf O Hf O Hf O O O Hf O Hf O O O O O Hf O O O O O O O O O O O O O O O O Hf O O Hf Hf O O O Hf O O Hf Hf O O O Hf O O Hf Hf O Hf Hf Hf Ga O O O Ga Ga O Ga Ga O Ga Ga O O O O O O O Ga", "tags": "11001001010010001110111011101010100111100110100101100101011000010011101021212121212121112222221211111221222211121111211111121122221122221221212211111111111111111111", "positions_angstrom": [[8.542, 2.416, 11.925], [4.476, 8.615, 9.656], [0.344, 5.976, 5.979], [9.718, 9.804, 5.167], [4.129, 0.534, 10.532], [4.152, 6.838, 7.666], [7.251, 0.693, 5.052], [8.556, 4.72, 10.855], [0.529, 8.757, 7.286], [5.228, 9.832, 10.426], [0.458, 9.596, 8.658], [3.5, 6.407, 6.239], [3.525, 2.324, 13.932], [6.832, 5.11, 6.529], [0.654, 3.058, 7.71], [5.507, 4.121, 6.397], [6.578, 10.3, 9.566], [9.136, 8.352, 10.841], [7.902, 5.959, 8.711], [6.113, 8.684, 7.671], [2.003, 2.145, 9.956], [5.67, 3.707, 9.487], [7.526, 5.821, 10.244], [4.323, 5.068, 5.782], [10.527, 7.573, 11.153], [1.352, 8.564, 11.139], [3.1, 2.087, 12.399], [5.189, 3.599, 7.905], [0.676, 2.103, 9.012], [5.562, 2.706, 5.525], [6.014, 5.183, 10.181], [8.28, 10.356, 7.255], [4.8, 9.931, 16.643], [6.818, 10.139, 7.938], [4.544, 0.043, 5.135], [8.053, 1.871, 13.336], [3.406, 1.95, 10.786], [3.4, 8.303, 14.361], [9.534, 9.244, 9.51], [5.759, 1.071, 5.689], [3.595, 9.379, 7.286], [2.415, 5.799, 13.852], [7.101, 2.895, 9.674], [9.48, 6.137, 6.908], [7.718, 3.165, 14.299], [8.721, 3.647, 7.259], [3.735, 7.748, 5.277], [1.647, 9.006, 9.605], [0.486, 8.895, 5.652], [9.825, 2.524, 9.799], [7.864, 7.311, 10.814], [1.92, 6.02, 6.456], [4.563, 8.34, 8.09], [3.997, 0.806, 14.651], [1.916, 9.595, 5.207], [4.447, 3.108, 10.351], [0.292, 7.362, 5.082], [2.352, 7.35, 13.436], [5.176, 0.805, 15.906], [8.717, 0.44, 5.783], [3.476, 9.358, 5.657], [0.119, 4.393, 5.5], [10.071, 3.192, 6.494], [8.5, 3.121, 10.506], [9.642, 1.796, 5.782], [0.574, 0.648, 8.282], [6.136, 5.511, 14.664], [0.964, 9.928, 11.913], [2.31, 2.878, 14.88], [8.234, 5.179, 7.396], [8.767, 9.288, 12.178], [5.866, 0.78, 7.285], [6.694, 5.625, 21.188], [7.027, 2.841, 18.606], [4.945, 6.738, 20.897], [8.088, 9.773, 15.979], [6.693, 4.252, 22.66], [4.997, 9.63, 18.653], [1.447, 2.961, 22.288], [8.116, 7.583, 16.696], [3.196, 4.252, 22.659], [9.157, 1.125, 16.578], [8.446, 8.212, 22.284], [1.45, 9.866, 18.335], [1.448, 9.467, 20.701], [7.975, 4.444, 16.529], [8.485, 1.193, 18.509], [1.341, 1.333, 17.238], [3.194, 5.625, 21.186], [3.195, 9.502, 22.66], [10.195, 0.378, 21.184], [10.195, 4.255, 22.661], [3.196, 1.811, 22.715], [6.696, 7.061, 22.713], [1.376, 6.311, 18.148], [1.447, 4.216, 20.704], [8.415, 4.356, 18.479], [0.478, 8.115, 18.358], [6.563, 0.403, 19.087], [0.325, 6.183, 16.187], [9.909, 5.798, 18.982], [8.444, 4.216, 20.705], [8.446, 2.961, 22.288], [10.342, 0.399, 19.139], [10.195, 1.813, 22.712], [3.194, 7.061, 22.711], [4.945, 1.49, 20.898], [10.195, 7.064, 22.712], [6.966, 8.728, 14.537], [3.152, 5.755, 19.127], [6.964, 5.752, 19.05], [8.444, 9.466, 20.7], [1.21, 0.417, 14.37], [8.426, 9.662, 17.956], [5.201, 4.582, 17.373], [2.212, 9.263, 16.493], [8.445, 6.741, 20.896], [2.793, 6.267, 16.571], [6.356, 8.104, 18.884], [6.058, 3.866, 15.586], [5.369, 7.228, 16.512], [1.424, 4.247, 17.503], [0.282, 1.777, 15.516], [6.695, 0.376, 21.188], [6.858, 0.855, 13.093], [3.711, 8.074, 18.295], [10.194, 9.504, 22.654], [1.446, 8.211, 22.284], [4.945, 9.463, 20.703], [1.447, 1.493, 20.897], [8.304, 7.802, 18.683], [1.499, 2.737, 18.75], [4.946, 4.214, 20.702], [6.696, 1.811, 22.714], [6.696, 9.502, 22.659], [4.946, 8.209, 22.286], [9.763, 2.879, 18.675], [8.445, 1.492, 20.896], [3.195, 0.376, 21.188], [1.762, 4.839, 15.471], [1.445, 6.741, 20.896], [5.008, 6.378, 18.335], [10.194, 5.627, 21.188], [4.946, 2.96, 22.286], [2.624, 9.951, 14.85], [0.889, 7.926, 13.839], [5.614, 9.208, 11.839], [4.83, 3.185, 14.164], [10.322, 9.962, 13.328], [8.846, 4.589, 14.89], [10.462, 3.739, 15.021], [6.886, 7.015, 15.291], [3.64, 7.924, 16.314], [8.694, 6.319, 14.351], [7.0, 9.556, 12.871], [10.064, 7.362, 15.014], [9.378, 1.095, 13.955], [6.75, 0.757, 15.662], [3.4, 2.75, 18.984], [3.184, 0.077, 19.094], [2.555, 7.737, 11.873], [9.676, 9.189, 14.985], [4.957, 2.169, 16.722], [5.109, 3.028, 18.466]]}, "run_times": ["melt and quench of 2 cells with the learned potential PET-MAD, 64 runs (164 atoms): 2,658 to 6,344 s each on 4 vCPUs (AMD EPYC, Intel Xeon).", "r²SCAN relaxation, 128 runs (164 atoms): 89 to 1,094 s each on 16 vCPUs (AMD EPYC, Intel Xeon).", "HSE06 single point, 4 runs (164 atoms): 358 to 728 s each on 16 vCPUs (AMD EPYC, Intel Xeon)."]}